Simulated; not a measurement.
{"formula": "ZrPtGa", "space_group": "P-62c", "property": "surface energy and work function", "of": {"face": "(0 0 0 1)", "terminations": ["Pt, with 3 Ga at 0.22 Å beneath it as cut", "Zr3Pt, with Pt at 1.55 Å beneath it as cut"]}, "method": {"name": "r²SCAN on a slab", "program": "dft", "known_error": "In our r²SCAN tests, work functions were 0.2 eV too low on average and up to 0.7 (37 faces of 16 crystals), and five elements' mean surface energies within 21% of measurement; compounds' are untested."}, "notes": ["The surface stress is rough: in our test on one face of a metal, it went from 0.8 to 1.9 N/m with the mesh and the thickness.", "The cut breaks 20.3 Zr–Ga (2.99 to 3.15 Å), 13.5 Zr–Pt (2.79 to 2.88 Å), 6.8 Pt–Ga (2.61 Å), 6.8 Zr–Zr (3.57 Å) and 2.3 Pt–Pt (3.11 Å) bonds per nm², for the two new faces together.", "The slab's two sides differ, so its energy and stress are their means, and any pair of numbers is in the order of the terminations.", "The slab is bare and stoichiometric. A learned potential (PET-OMat) chose its cut and starting positions, from which r²SCAN relaxed it, with its middle held. A reconstruction may have been missed, and no other thickness was tried.", "The values leave out spin–orbit coupling."], "structure": {"cell": {"a": 7.156, "c": 7.122}, "sites": [["Zr", "6h", 0.0219, 0.4087, 0.25], ["Pt", "2b", 0, 0, 0.25], ["Pt", "4f", "1/3", "2/3", 0.5316], ["Ga", "6g", 0.7332, 0, 0]], "relaxed_in": "r²SCAN", "starting_structure": "a calculated one from the Materials Project", "slab": {"atoms": 36, "thickness_A": 14.2, "surface_cell": {"a": 7.16, "b": 7.16, "gamma": 120.0}}}, "values": {"mean_surface_energy_J_per_m2": 1.99, "work_function_eV": [4.47, 3.61], "mean_tensile_surface_stress_averaged_over_directions_N_per_m": 1.2, "outer_atoms_move_out_from_slab_middle_A": [{"Pt": -0.26}, {"Zr": -0.11, "Pt": -0.11}]}, "ground_state": {"method": "r²SCAN", "program": "dft", "energy_above_hull_meV_per_atom": 0, "magnetic_order": "none"}, "notes_on_the_results": {"notes": ["The remaining notes are on the crystal's structure and ground state.", "Spin–orbit coupling takes the ground state's density of states at the Fermi level from 0.36 to 0.27 per eV per atom."]}, "run_times": {"this_property": ["The learned potential PET-OMat, first guess at the structure, which DFT may not use (18 atoms): 7 s on 4 vCPUs (Intel Xeon).", "The learned potential PET-OMat, screening and relaxations of candidate slabs, 3 runs (at most 112 atoms): from 70 s (1 face) to 3.3 min (12 faces) on 16 vCPUs (AMD EPYC), summing to 5.8 min.", "r²SCAN relaxation in a fixed cell, 5 runs (cell with vacuum): from 39 s (36 atoms, 36 k-points, 5 steps) to 3.9 min (90 atoms, 12 k-points, 6 steps) on 16 vCPUs (AMD EPYC), summing to 11 min.", "r²SCAN single point, 2 runs: 8 s (18 atoms, 780 k-points) and 9 s (90 atoms, 30 k-points, cell with vacuum) on one H100 GPU.", "r²SCAN single point, 7 runs: from 25 s (18 atoms, 640 k-points) to 3.0 min (72 atoms, 32 k-points, cell with vacuum) on 16 vCPUs, summing to 10 min.", "Together these used 7.2 vCPU-hours and 17 s of an H100.", "These runs were for 5 cuts of its faces together."]}}